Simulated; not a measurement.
{"formula": "NaTl3Pu2Se6", "space_group": "C2/m", "property": "electric field gradients and quadrupole couplings", "method": {"name": "r²SCAN+rVV10", "program": "dft", "known_error": "In our tests on 74 crystals, none a known magnet or with a U, 83 quadrupole couplings lay typically 10% from the measured ones, but small ones can be far off, and in four salts with nearly degenerate d orbitals Fe's Mössbauer splittings were mostly 1.6 to 3 times too large."}, "notes": ["The gradients are for atoms at rest. Vzz is the tensor's principal value of largest size. A coupling is the size of eQVzz/h, for the isotope's tabulated quadrupole moment Q (Stone, IAEA, INDC(NDS)-0833, 2021). A site's number counts its element's sites in the structure's order.", "Spin–orbit coupling is left out, which can move the gradients at and beside Tl and Pu. In our tests it moved some heavy elements' by next to nothing, and Bi's in Bi₂Se₃ by over half.", "We haven't compared a gradient at Tl1 and Tl2 with measurement, so the known error doesn't cover it.", "The remaining notes are on the crystal's structure and ground state.", "A partly filled 5f shell has several states in r²SCAN, and a calculation can end in one that is up to 0.1 eV per atom above the lowest, with another gap and another ranking of the magnetic orders.", "r²SCAN puts the filled 5f levels of plutonium too high and the empty ones too low, so the real gap may be much wider than r²SCAN's.", "r²SCAN+rVV10 can choose the wrong magnetic order, or give one to a crystal that really has none."], "caution": "Some of these results are doubtful; see the notes after them.", "structure": {"cell": {"a": 7.29, "b": 12.547, "c": 7.914, "beta": 107.41}, "sites": [["Na", "2a", 0, 0, 0], ["Tl", "2d", 0, 0.5, 0.5], ["Tl", "4h", 0, 0.1579, 0.5], ["Pu", "4g", 0, 0.3318, 0], ["Se", "4i", 0.2873, 0, 0.7995], ["Se", "8j", 0.2494, 0.1783, 0.2138]], "relaxed_in": "r²SCAN+rVV10", "starting_structure": "a calculated one from the Alexandria database"}, "values": {"sites": {"Na": {"Vzz_1e21_V_per_m2": 0.3, "asymmetry": 0.76, "Vzz_axis": "at 72° to its shortest bond (to Se)", "isotope": "23Na", "quadrupole_coupling_size_MHz": 0.765, "highest_NQR_line_MHz": 0.418}, "Tl1": {"Vzz_1e21_V_per_m2": -11.1, "asymmetry": 0.13}, "Tl2": {"Vzz_1e21_V_per_m2": -6.39, "asymmetry": 0.99}, "Pu": {"Vzz_1e21_V_per_m2": null}, "Se1": {"Vzz_1e21_V_per_m2": 3.97, "asymmetry": 0.57}, "Se2": {"Vzz_1e21_V_per_m2": 6.82, "asymmetry": 0.21}}}, "ground_state": {"method": "r²SCAN+rVV10", "program": "dft", "energy_above_hull_meV_per_atom": 7, "magnetic_order": "antiferromagnetic"}, "notes_on_the_results": {"notes": ["In 10²¹ V/m², Vzz comes out as −11.1 (asymmetry 0.43) at Pu. That isn't given as a value, since the f shell may be partly filled, and this calculation can't be relied on for which of its orbitals are filled.", "The gradients are those of the magnetic state, whose order, uneven filling of the orbitals or slight distortion can give a site a gradient or an asymmetry that the structure's symmetry forbids. Where it makes a site's atoms differ, the largest is given. Vzz runs from +3.37 to +6.82 at Se2. An NQR line leaves out the hyperfine field of that order, which would split it.", "Where the asymmetry is near 1, Vzz's sign and axis say little.", "The remaining notes are on the crystal's structure and ground state.", "The ground state's moments on plutonium are the spins alone, without the orbital moments that spin–orbit coupling brings. The real moments on plutonium, and their order, may be quite different, or they may vanish.", "In its magnetic order, a distortion strains the crystal by up to 1.0% and shifts atoms by up to 0.01 Å, which is averaged out in the structure that is given.", "The ground state's band edges weren't searched for again with spin–orbit coupling, so its gap with that may be too wide."]}, "run_times": {"this_property": ["r²SCAN+rVV10 single point with electric field gradients (24 atoms, 75 k-points, spin-polarised): 11 min on 16 vCPUs (Intel Xeon)."]}}